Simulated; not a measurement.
{"formula": "Sr6Al7O16F", "space_group": "I-42d", "property": "point defect", "of": {"defect": "Sr vacancy", "site": ["Sr", "8d", 0.6403, 0.25, 0.125]}, "method": {"name": "r²SCAN supercell at one k-point, searched from several starting structures in PBEsol, corrected for its size, and set against HSE06's band edges", "program": "VASP 6.6.1, with our DFT code for the band edges and the permittivity, and pydefect 0.10.1 for the correction"}, "notes": ["Only the nearest neighbours are listed, so longer bonds may be left out.", "The remaining notes are on the crystal's structure and ground state.", "The gap in r²SCAN is typically 20 to 30% too narrow, by our tests."], "caution": "Some of these results are doubtful; see the notes after them.", "values": {"stable_charges": null, "transition_levels": null, "formation_energy_with_fermi_level_at_valence_band_top_eV": null, "formation_energy_with_fermi_level_in_mid_gap_eV": null}, "structure": {"cell": {"a": 12.376, "c": 12.187}, "sites": [["Sr", "8c", 0, 0, 0.2993], ["Sr", "8d", 0.1057, 0.25, 0.125], ["Sr", "8d", 0.6403, 0.25, 0.125], ["Al", "4a", 0, 0, 0], ["Al", "8d", 0.3731, 0.25, 0.125], ["Al", "16e", 0.0163, 0.7301, 0.392], ["O", "16e", 0.0378, 0.2021, 0.7262], ["O", "16e", 0.048, 0.6021, 0.3373], ["O", "16e", 0.0669, 0.1907, 0.3119], ["O", "16e", 0.1474, 0.7153, 0.8309], ["F", "4b", 0, 0, 0.5]], "relaxed_in": "r²SCAN", "starting_structure": "a guess, made by putting other elements into another crystal's structure, and relaxing or resizing it with learned potentials"}, "ground_state": {"method": "r²SCAN", "program": "our DFT code", "energy_above_hull_meV_per_atom": 1, "magnetic_order": "none"}, "notes_on_the_results": {"notes": ["Charges from +4 to −2 were calculated, in a supercell of 60 atoms whose images lie 10.7 Å apart. There, at one mean-value k-point, away from Γ, VASP relaxed 46 defect structures with PBEsol, and then, with r²SCAN, the best at each charge that the defect held. A relaxation stops, often at its first step in the second functional, once it is predicted to gain under 4 meV more in the first or 8 meV in the second, and that gain is counted. One that runs out of steps may have up to 50 meV left. The size correction (after Kumagai and Oba) uses a static permittivity of 9.0 to 9.4 by axis. Of three sites it is on the one that is lowest at a charge of −2, by 0.56 and 0.66 eV in PBEsol. Its other charges were started only there, and on another site its levels may differ.", "The band edges are HSE06's, by our DFT code, 5.3 eV apart. Aligned by the mean electrostatic potential, HSE06's valence-band top lies 0.79 eV below r²SCAN's, and its conduction-band bottom 0.30 eV above r²SCAN's, whose gap is 4.17 eV with the supercell's settings. Unless it is said below, a deep level stays put while those edges move, so its depth changes by that edge's shift.", "The defect's levels aren't settled, since at a charge of +4 and −1 a run didn't finish or didn't settle, and at a charge of +1 and 0 the whole cell rearranged. Started from the same rearrangement, the perfect supercell gains nothing that matters in PBEsol, so the rearrangement is the defect's own, and reaches too far for this cell.", "The study goes on without counting those runs of the defect, so none of the numbers below is settled. That leaves no calculated state at a charge of +4, though one there may be stable. It may lie far lower, so any formation energy below may be far too high, and any charge beyond those that were calculated is a guess. As the Fermi level rises through the gap, the defect's charge goes from +3 to +2, then −1, then −2. (+3/+2) lies 0.21 eV above the valence-band top and 5.05 eV below the conduction-band bottom. (+2/−1) isn't settled: at a charge of +1, a state that holds its electron may be missing. The charge of +2 may not be stable at all, since the state at a charge of 0 may lie lower. (−1/−2) lies 2.55 eV above the valence-band top and 2.71 eV below the conduction-band bottom: its hole traps itself on a single O (one with 1 Al and 2 Sr neighbours). That comes from the closed shell's own orbital, counted from the band edge, which avoids the self-interaction that spreads such a carrier. This level moves with that edge, so HSE06's shift is no part of its depth.", "At a charge of −2, its 6 nearest O (at first 2.47 to 2.59 Å away) move by 0.1 to 0.4 Å outwards. At a charge of +2, one O atom nearby moves 3.3 Å, into the empty site, and then has 2 O at 1.44 to 1.52 Å, while one other O atom moves 3.1 Å. At a charge of +3, with one unpaired electron and 80% of the atoms' spin on three O, one O atom nearby moves 3.3 Å, into the empty site, and then has 2 O at 1.38 to 1.43 Å. At a charge of −1 the defect has the trapped hole. 89% of its orbital is on one O. The O's bond to Al, of 1.70 Å, lengthens by 0.08 Å, and its 2 bonds to Sr, of 2.35 to 2.38 Å, lengthen by 0.20 Å. The O moves 0.26 Å relative to those neighbours. Farther out, one O at 2.90 Å moves most, by 0.45 Å.", "Formation energy, not settled: 2.61 eV with the Fermi level in mid-gap (4.14 eV at the valence-band top and −2.65 eV at the conduction-band bottom), under the conditions of growth that favour the defect most, with a chemical potential, counted from the element at 0 K, of −4.95 eV for Sr, in equilibrium with O₂ gas at 1000 K and 1 bar, solid Sr₃Al₄O₉ (structure by analogy), solid Sr₂Al₃O₆F (structure by analogy) and solid Sr₃AlO₄F from the Materials Project. Under the conditions that favour it least, it costs 4.21 eV more. Where the energy is below zero, the defect would form until it had moved the Fermi level.", "At a charge of −1 the defect can capture an electron from the conduction-band bottom, which frees 2.71 eV. Its luminescence isn't settled, since its levels aren't, so these numbers are only for information. The atoms then move, by 5.4 amu^½ Å in mass-weighted distance, and give 1.32 eV to phonons, so the emission peaks at 1.39 eV. Of that relaxation, 0.50 eV is the correction for the cell's size, mostly for the ions' polarisation beyond it. The motion and its forces are only those within the cell. By the forces that set off that motion, the phonons' mean energy is 58 meV, and so the Huang–Rhys factor is 23. That makes the band 0.65 eV wide at half its height in the cold, and 0.73 eV at 300 K. The two states' parabolas cross 0.37 eV up, which is the classical barrier to capture without light. Any error in HSE06's gap passes into these energies.", "At a charge of +4, +3, +2, +1 and 0 at least one starting structure didn't settle, or rearranged the whole cell, and is left out. At a charge of 0 or above, the vacancy's holes can bond the anions around it in many ways. So further starting structures brought those anions together, or moved one towards the empty site. The most promising new structures, if any, were also relaxed in r²SCAN, and count where it finds them clearly lower. A still lower one isn't ruled out. That near the valence-band top, and at so high a charge, (+3/+2) may not lie in the gap at all, given the error of the correction for the cell's size.", "These further numbers aren't settled. States at a charge of +1 and 0 aren't counted, since the whole cell rearranged. A state at a charge of 0 isn't counted, since this method can't put a further, loosely held hole on the same footing as the trapped first one. If they are counted, then by r²SCAN's own states, at +3, +2, +1, 0 and −2, without the trapped one, the metastable (+2/+1) lies 0.05 eV above the valence-band top, (+3/+1) lies 0.13 eV above the valence-band top, (+1/0) lies 0.44 eV above the valence-band top, (0/−2) lies 1.52 eV above the valence-band top and the uncounted state at a charge of 0 misses being stable by 1.08 eV."], "on_the_method": {"known_error": "This sort of defect wasn't checked systematically, but donors' levels deeper than 0.1 eV were 0.4 eV from measured ones on average, and anion vacancies' 0.6 eV; formation energies were 0.5 eV off for Schottky and Frenkel pairs, nearly all in halides, and a like calculation of neutral oxygen vacancies was 0.8 eV off."}}, "run_times": {"this_property": ["Our DFT code, r²SCAN single point (60 atoms, 16 k-points): 46 s on 4 vCPUs (Intel Xeon).", "Our DFT code, HSE06 single point (60 atoms, 2×2×2 k-mesh): 3.4 min on 32 vCPUs (Intel Xeon).", "Our DFT code, r²SCAN single point with band energies (60 atoms, 3×3×3 k-mesh, bands at 4 k-points): 20 s on 16 vCPUs (Intel Xeon).", "Our DFT code, r²SCAN DFPT Γ-point phonons, permittivity and Born charges with their ground state (60 atoms, 16 k-points, further k-points of its own for the field's response): 4.0 min on 16 vCPUs (Intel Xeon).", "pydefect, finite-size charge corrections, 47 runs: 1 to 4 s each on 4 vCPUs, summing to 1.8 min.", "Its runs, timed or not, include those on the perfect crystal, and any on an element, but not those behind its hull of competing phases."]}}